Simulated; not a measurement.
{"formula": "CaEu2MoO6", "space_group": "P2_1/c", "property": "electric field gradients and quadrupole couplings", "method": {"name": "r²SCAN", "program": "dft", "known_error": "In our tests on 74 crystals, none a known magnet or with a U, 83 quadrupole couplings lay typically 10% from the measured ones, but small ones can be far off, and in four salts with nearly degenerate d orbitals Fe's Mössbauer splittings were mostly 1.6 to 3 times too large."}, "notes": ["The gradients are for atoms at rest. Vzz is the tensor's principal value of largest size. A coupling is the size of eQVzz/h, for the isotope's tabulated quadrupole moment Q (Stone, IAEA, INDC(NDS)-0833, 2021). A site's number counts its element's sites in the structure's order.", "Spin–orbit coupling is left out, which can move the gradients at and beside Eu. In our tests it moved some heavy elements' by next to nothing, and Bi's in Bi₂Se₃ by over half.", "The gradients are those of the magnetic state, whose order, uneven filling of the orbitals or slight distortion can give a site a gradient or an asymmetry that the structure's symmetry forbids. Where it makes a site's atoms differ, the largest is given. An NQR line leaves out the hyperfine field of that order, which would split it.", "The remaining notes are on the crystal's structure and ground state.", "r²SCAN can make the volume of a compound of divalent Eu 5% too small.", "r²SCAN can give a metal moments that are too large, or that the real one lacks, and can choose the wrong order."], "caution": "Some of these results are doubtful; see the notes after them.", "values": {"sites": {"Ca": {"Vzz_1e21_V_per_m2": -0.84, "asymmetry": 0.84, "isotope": "43Ca", "quadrupole_coupling_size_MHz": 0.827, "highest_NQR_line_MHz": 0.164}, "Eu": {"Vzz_1e21_V_per_m2": null}, "Mo": {"Vzz_1e21_V_per_m2": -3.63, "asymmetry": 0.46, "isotope": "95Mo", "quadrupole_coupling_size_MHz": 1.93, "highest_NQR_line_MHz": 0.559}, "O1": {"Vzz_1e21_V_per_m2": 1.06, "asymmetry": 0.61, "Vzz_axis": "towards a neighbouring Mo", "isotope": "17O", "quadrupole_coupling_size_MHz": 0.658, "highest_NQR_line_MHz": 0.186}, "O2": {"Vzz_1e21_V_per_m2": -0.97, "asymmetry": 0.78, "Vzz_axis": "at 80° to its shortest bond (to Mo)", "isotope": "17O", "quadrupole_coupling_size_MHz": 0.601, "highest_NQR_line_MHz": 0.165}, "O3": {"Vzz_1e21_V_per_m2": -1.72, "asymmetry": 0.08, "Vzz_axis": "at 84° to its shortest bond (to Mo)", "isotope": "17O", "quadrupole_coupling_size_MHz": 1.06, "highest_NQR_line_MHz": 0.318}}}, "structure": {"cell": {"a": 5.641, "b": 5.881, "c": 9.859, "beta": 124.76}, "sites": [["Ca", "2a", 0, 0, 0], ["Eu", "4e", 0.2652, 0.0589, 0.7487], ["Mo", "2d", 0.5, 0, 0.5], ["O", "4e", 0.1652, 0.0401, 0.2714], ["O", "4e", 0.2681, 0.6804, 0.0497], ["O", "4e", 0.3878, 0.2235, 0.0622]], "relaxed_in": "r²SCAN", "starting_structure": "a guess, made by putting other elements into another crystal's structure, and relaxing or resizing it with learned potentials"}, "ground_state": {"method": "r²SCAN", "program": "dft", "energy_above_hull_meV_per_atom": 0, "magnetic_order": "ferromagnetic"}, "notes_on_the_results": {"notes": ["In 10²¹ V/m², Vzz comes out as −10.2 (asymmetry 0.66) at Eu. That isn't given as a value, since the f shell isn't half full, and this calculation can't be relied on for which of its orbitals are filled.", "By Löwdin's projections, O1's p orbital along the axis of Vzz holds 1.62 electrons, and the two across it 1.65 each on average; O2's p orbital along the axis of Vzz holds 1.65 electrons, and the two across it 1.64 each on average; O3's p orbital along the axis of Vzz holds 1.67 electrons, and the two across it 1.63 each on average. These counts move charge from anions to cations, so they compare only between sites with like neighbours, and to about 0.03 electron. In our tests an imbalance of under 0.2 electron followed the gradient poorly.", "At Ca and Mo, a coarser mesh of k-points may change the gradient by up to a quarter, or by 0.04 × 10²¹ V/m² where it is small.", "Where the asymmetry is near 1, Vzz's sign and axis say little.", "The remaining notes are on the crystal's structure and ground state.", "r²SCAN puts europium's filled 4f states too high, which often closes a gap, and then makes its magnetic order unreliable. In that functional the crystal's electrons nearly fill whole bands, so the real one may well be a semiconductor."]}, "run_times": {"this_property": ["r²SCAN single point with electric field gradients, 2 runs (20 atoms, spin-polarised): 56 s (350 k-points) and 1.7 min (672 k-points) on 16 vCPUs (AMD EPYC).", "r²SCAN single point (20 atoms, 360 k-points, spin-polarised): 67 s on 16 vCPUs (AMD EPYC).", "Together these used 60 vCPU-minutes."]}}